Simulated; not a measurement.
{"formula": "Sr6In5Ga", "space_group": "Cmmm", "property": "relaxed structure and formation energy", "method": {"name": "r²SCAN", "program": "dft", "known_error": "On alloys and other crystals with few anions or none in our tests, it missed measured formation enthalpies by 0.05 eV per atom and volumes by 1.5% on average. Its competing phases and elements may have used any of our builds. Put on one zero, their energies agreed within 0.13 meV per atom in nine of ten, but about one magnetic run in fifty ended in another state."}, "notes": ["A learned potential took the relaxation's first steps, and DFT finished it. No distortion of lower symmetry was looked for, except any that an order of spins or orbitals brings, so the crystal may be unstable against one.", "The hull is built from a list of measured and predicted phases of these elements, in the same method. Most of those were relaxed by a learned potential and then loosely by DFT, which in a few left the potential's cell as it was.", "The states at the Fermi level are averaged over about 0.1 eV.", "A label such as Sr1 counts that element's sites, in the structure's order.", "The formation energy is relative to fcc Sr (ferromagnetic in r²SCAN, unlike the real metal; the moments lower that metal by about 8 meV per Sr atom), tetragonal In and α-Ga.", "Our list of phases has no other structure of this formula, so none was compared."], "structure": {"cell": {"a": 5.694, "b": 17.088, "c": 8.061}, "sites": [["Sr", "4k", 0, 0, 0.2575], ["Sr", "8n", 0, 0.3366, 0.2532], ["In", "2b", 0.5, 0, 0], ["In", "4i", 0, 0.168, 0], ["In", "4j", 0, 0.1702, 0.5], ["Ga", "2c", 0.5, 0, 0.5]], "relaxed_in": "r²SCAN", "before_relaxation": {"source": "a calculated one from the Alexandria database", "space_group": "Cmmm", "cell": {"a": 5.704, "b": 17.164, "c": 8.132}, "sites": [["Sr", "4k", 0, 0, 0.2573], ["Sr", "8n", 0, 0.3365, 0.253], ["In", "2b", 0.5, 0, 0], ["In", "4i", 0, 0.1677, 0], ["In", "4j", 0, 0.1696, 0.5], ["Ga", "2c", 0.5, 0, 0.5]]}}, "values": {"formation_energy_eV_per_atom": -0.511, "energy_above_hull_meV_per_atom": 43, "cohesive_energy_eV_per_atom": 2.64, "band_gap_eV": 0.0, "states_at_fermi_level_per_eV_per_atom": 0.51, "unenhanced_sommerfeld_coefficient_mJ_per_K2_per_mol_of_atoms": 1.21, "density_g_per_cm3": 4.95, "volume_Å3_per_atom": 32.68, "magnetic_order": "none", "dimensions_of_bonding": 3, "is_polar": false, "nearest_neighbours_Å": {"Sr–Ga": 3.43, "Sr–In": 3.46}, "neighbours": {"Sr1": "2 Ga at 3.45 Å, 6 In (2 at 3.50, 2 at 3.52 and 2 at 3.54 Å) and 6 Sr (1 at 3.91, 4 at 3.99 and 1 at 4.15 Å)", "Sr2": "1 Ga at 3.43 Å, 7 In at 3.46 to 3.53 Å and 6 Sr at 3.98 to 4.11 Å", "In1": "8 Sr (4 at 3.46 and 4 at 3.52 Å)", "In2": "8 Sr (4 at 3.50, 2 at 3.53 and 2 at 3.54 Å)", "In3": "8 Sr (6 at 3.47 and 2 at 3.50 Å)", "Ga": "8 Sr (4 at 3.43 and 4 at 3.45 Å) [cube]"}, "shortest_distances_of_other_pairs_Å": {"In–In": 3.94}, "lowest_mixture_of_other_formulas": [{"formula": "SrIn", "space_group": "Fdd2", "share_of_atoms": 0.833, "formation_energy_eV_per_atom": -0.564, "structure_is_from": "the Materials Project"}, {"formula": "Sr8Ga7", "space_group": "P2_13", "share_of_atoms": 0.139, "formation_energy_eV_per_atom": -0.481, "structure_is_from": "the Materials Project"}, {"formula": "SrGa2", "space_group": "P6/mmm", "share_of_atoms": 0.028, "formation_energy_eV_per_atom": -0.602, "structure_is_from": "the Materials Project"}], "energy_above_that_mixture_meV_per_atom": 43}, "notes_on_the_results": {"notes": ["No moments survive from a start with parallel spins."]}, "run_times": {"relaxation_and_ground_state": ["The learned potential PET-MAD, first guess at the structure, which DFT may not use (12 atoms): 14 s on 4 vCPUs (AMD EPYC).", "r²SCAN single point, 3 runs (12 atoms): from 11 s (96 k-points, light settings) to 25 s (96 k-points, spin-polarised, light settings) on 4 vCPUs (AMD EPYC), summing to 54 s.", "r²SCAN single point (12 atoms, 216 k-points): 11 s on 16 vCPUs (AMD EPYC).", "r²SCAN relaxation, 2 runs (12 atoms, 4 steps): 11 s (120 k-points) and 14 s (216 k-points) on 16 vCPUs (AMD EPYC).", "r²SCAN single point with band energies (12 atoms, 144 k-points, bands at 118 k-points): 25 s on 16 vCPUs (AMD EPYC).", "Together these used 21 vCPU-minutes."]}}